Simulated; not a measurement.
{"formula": "YPdSb", "space_group": "F-43m", "property": "surface energy and band edges", "of": {"face": "(1 1 0)", "termination": "YPdSb, with YPdSb at 2.32 Å beneath it as cut"}, "method": {"name": "r²SCAN on a slab, with HSE06 for the band edges that are marked so", "program": "dft", "known_error": "In our tests on ten faces, ionisation energies were on average 0.4 eV off in HSE06 and 0.8 in r²SCAN, and up to 1.1 and 1.7 too low (MgO), and seven faces' affinities 0.3 and 0.4 eV off on average, and up to 0.9 and 1.2; the surface energy is untested."}, "notes": ["The cut breaks 13.1 Y–Sb (3.29 Å), 6.5 Pd–Sb (2.85 Å) and 6.5 Y–Pd (2.85 Å) bonds per nm², for the two new faces together.", "The slab is bare and stoichiometric. A learned potential (PET-OMat) chose its cut and starting positions, from which r²SCAN relaxed it, with its middle held. A reconstruction may have been missed.", "The values leave out spin–orbit coupling."], "caution": "Some of these results are doubtful; see the notes after them.", "values": {"surface_energy_J_per_m2": 1.25, "ionisation_energy_eV": 3.63, "electron_affinity_eV": 3.34, "ionisation_energy_hse06_eV": 3.64, "electron_affinity_hse06_eV": 3.21, "gap_at_face_eV": 0.29, "tensile_surface_stress_averaged_over_directions_N_per_m": 1.1, "outer_atoms_move_out_from_slab_middle_A": {"Y": -0.07, "Pd": -0.17, "Sb": 0.09}}, "structure": {"cell": {"a": 6.575}, "sites": [["Y", "4a", 0, 0, 0], ["Pd", "4c", 0.25, 0.25, 0.25], ["Sb", "4b", 0.5, 0.5, 0.5]], "relaxed_in": "r²SCAN", "starting_structure": "a calculated one from the Materials Project", "slab": {"atoms": 30, "thickness_A": 23.2, "surface_cell": {"a": 4.65, "b": 6.57, "gamma": 90.0}}}, "ground_state": {"method": "r²SCAN", "program": "dft", "energy_above_hull_meV_per_atom": 0, "magnetic_order": "none"}, "notes_on_the_results": {"notes": ["HSE06 was run on a mesh that is coarse for a slab with no gap, so its band edges are less sure.", "The remaining notes are on the crystal's structure and ground state.", "Without spin–orbit coupling, a narrow gap in r²SCAN of a compound of Sb, Te, Hg or Tl can be too wide as well as too narrow."]}, "run_times": {"this_property": ["The learned potential PET-OMat, first guess at the structure, which DFT may not use (3 atoms): 8 s on 4 vCPUs (Intel Xeon).", "The learned potential PET-OMat, screening and relaxations of candidate slabs, 3 runs (at most 128 atoms): from 27 s (1 face) to 69 s (8 faces) on 16 vCPUs, summing to 2.2 min.", "r²SCAN single point, 14 runs: from 9 s (3 atoms, 441 k-points) to 1.8 min (6 atoms, 1,512 k-points) on 4 vCPUs (AMD EPYC), summing to 9.6 min.", "r²SCAN single point, 11 runs (cell with vacuum): from 19 s (18 atoms, 144 k-points) to 1.9 min (42 atoms, 81 k-points) on 16 vCPUs (AMD EPYC), summing to 10 min.", "r²SCAN single point, 5 runs: from 20 s (6 atoms, 275 k-points) to 93 s (3 atoms, 3,024 k-points) on 4 vCPUs (Intel Xeon), summing to 5.0 min.", "r²SCAN relaxation in a fixed cell, 2 runs (15 atoms, cell with vacuum): 33 s (25 k-points, 4 steps) and 60 s (64 k-points, 3 steps) on 4 vCPUs (Intel Xeon 6975P-C).", "r²SCAN relaxation in a fixed cell (30 atoms, 16 k-points, cell with vacuum, 4 steps): 36 s on 16 vCPUs (AMD EPYC).", "r²SCAN relaxation in a fixed cell, 11 runs (cell with vacuum): from 12 s (12 atoms, 64 k-points, 4 steps) to 80 s (36 atoms, 40 k-points, 4 steps) on 16 vCPUs (AMD EPYC), summing to 7.0 min.", "r²SCAN relaxation in a fixed cell (12 atoms, 25 k-points, cell with vacuum, 5 steps): 26 s on 4 vCPUs (AMD EPYC).", "r²SCAN single point with band energies, 4 runs (cell with vacuum): from 50 s (21 atoms, 144 k-points, bands at 28 k-points) to 2.5 min (36 atoms, 84 k-points, bands at 22 k-points) on 16 vCPUs (AMD EPYC), summing to 6.9 min.", "r²SCAN single point with band energies, 2 runs (3 atoms, bands at 1 k-point): 5 s (6×6×6 k-mesh) and 9 s (7×7×7 k-mesh) on 4 vCPUs (AMD EPYC).", "HSE06 single point with band energies (3 atoms, 6×6×6 k-mesh, bands at 1 k-point): 13 s on 16 vCPUs (AMD EPYC).", "HSE06 single point, 5 runs (cell with vacuum): from 35 s (15 atoms, 25 k-points) to 3.2 min (30 atoms, 16 k-points) on 16 vCPUs (AMD EPYC), summing to 7.5 min.", "Together these used 10 vCPU-hours.", "These runs were for 5 cuts of its faces together."]}}